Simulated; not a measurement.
{"formula": "Li2Bi(CO3)(PO4)", "space_group": "P2_1", "property": "electric field gradients and quadrupole couplings", "method": {"name": "r²SCAN", "program": "dft", "known_error": "In our tests on 74 crystals, 83 quadrupole couplings of various elements lay typically 10% from the measured ones, and within 25% four times in five, though small ones can be far off."}, "notes": ["The gradients are for atoms at rest. Vzz is the tensor's principal value of largest size. A coupling is the size of eQVzz/h, for the isotope's tabulated quadrupole moment Q (Stone, IAEA, INDC(NDS)-0833, 2021, and for Bi arXiv:2503.19488). A site's number counts its element's sites in the structure's order. The gradients are calculated with harder PAW data than usual, which can change the gradients at elements other than Bi by about a tenth.", "Spin–orbit coupling is left out, which can move the gradients at and beside Bi. In our tests it moved some heavy elements' by next to nothing, and Bi's in Bi₂Se₃ by over half.", "The remaining notes are on the crystal's structure and ground state.", "With spin–orbit coupling a gap in r²SCAN is usually too narrow, so it needn't be nearer the real one than the gap without."], "caution": "Some of these results are doubtful; see the notes after them.", "values": {"sites": {"Li1": {"Vzz_1e21_V_per_m2": 0.113, "asymmetry": 0.25, "isotope": "7Li", "quadrupole_coupling_size_MHz": 0.109, "highest_NQR_line_MHz": 0.055}, "Li2": {"Vzz_1e21_V_per_m2": 0.095, "asymmetry": 0.85, "isotope": "7Li", "quadrupole_coupling_size_MHz": 0.092, "highest_NQR_line_MHz": 0.051}, "Bi": {"Vzz_1e21_V_per_m2": 23.3, "asymmetry": 0.24, "Vzz_axis": "at 58° to its shortest bond (to O)", "isotope": "209Bi", "quadrupole_coupling_size_MHz": 238, "highest_NQR_line_MHz": 39.4}, "C": {"Vzz_1e21_V_per_m2": 4.1, "asymmetry": 0.26}, "P": {"Vzz_1e21_V_per_m2": -0.55, "asymmetry": 0.38}, "O1": {"Vzz_1e21_V_per_m2": 8.36, "asymmetry": 0.51, "isotope": "17O", "quadrupole_coupling_size_MHz": 5.17, "highest_NQR_line_MHz": 1.48}, "O2": {"Vzz_1e21_V_per_m2": 11.4, "asymmetry": 0.59, "isotope": "17O", "quadrupole_coupling_size_MHz": 7.04, "highest_NQR_line_MHz": 2.0}, "O3": {"Vzz_1e21_V_per_m2": 8.74, "asymmetry": 0.38, "isotope": "17O", "quadrupole_coupling_size_MHz": 5.41, "highest_NQR_line_MHz": 1.58}, "O4": {"Vzz_1e21_V_per_m2": 9.18, "asymmetry": 0.34, "isotope": "17O", "quadrupole_coupling_size_MHz": 5.68, "highest_NQR_line_MHz": 1.67}, "O5": {"Vzz_1e21_V_per_m2": 11.0, "asymmetry": 0.7, "isotope": "17O", "quadrupole_coupling_size_MHz": 6.79, "highest_NQR_line_MHz": 1.89}, "O6": {"Vzz_1e21_V_per_m2": 7.63, "asymmetry": 0.41, "isotope": "17O", "quadrupole_coupling_size_MHz": 4.72, "highest_NQR_line_MHz": 1.37}, "O7": {"Vzz_1e21_V_per_m2": -11.5, "asymmetry": 0.94, "isotope": "17O", "quadrupole_coupling_size_MHz": 7.1, "highest_NQR_line_MHz": 1.9}}}, "structure": {"cell": {"a": 4.817, "b": 6.874, "c": 9.112, "beta": 99.96}, "sites": [["Li", "2a", 0.1384, 0, 0.07], ["Li", "2a", 0.3186, 0.7825, 0.7727], ["Bi", "2a", 0.225, 0.6431, 0.3436], ["C", "2a", 0.4039, 0.6084, 0.0516], ["P", "2a", 0.2279, 0.152, 0.3842], ["O", "2a", 0.0754, 0.3233, 0.296], ["O", "2a", 0.1527, 0.6761, 0.062], ["O", "2a", 0.1409, 0.9693, 0.2892], ["O", "2a", 0.162, 0.1355, 0.5427], ["O", "2a", 0.4415, 0.0446, 0.8287], ["O", "2a", 0.45, 0.6864, 0.5951], ["O", "2a", 0.4882, 0.6067, 0.9278]], "relaxed_in": "r²SCAN", "starting_structure": "a calculated one from the Alexandria database"}, "ground_state": {"method": "r²SCAN", "program": "dft", "energy_above_hull_meV_per_atom": 41, "magnetic_order": "none"}, "notes_on_the_results": {"notes": ["By Löwdin's projections, Bi's p orbital along the axis of Vzz holds 0.42 electrons, and the two across it 0.48 each on average. These counts move charge from anions to cations, so they compare only between sites with like neighbours, and to about 0.03 electron. In our tests an imbalance of under 0.2 electron followed the gradient poorly.", "Where the asymmetry is near 1, Vzz's sign and axis say little.", "The remaining notes are on the crystal's structure and ground state.", "Learned potentials relaxed some other structures of this formula and put them higher, and DFT didn't calculate them, so one may still be lower.", "Without spin–orbit coupling, a wide gap in r²SCAN of an oxide of Bi is typically within about 10% of the measured edge of absorption."]}, "run_times": {"this_property": ["r²SCAN single point with electric field gradients (24 atoms, 140 k-points, 800 eV cutoff): 48 s on 16 vCPUs (Intel Xeon).", "r²SCAN single point (24 atoms, 140 k-points): 25 s on 16 vCPUs (Intel Xeon).", "Together these used 19 vCPU-minutes."]}}